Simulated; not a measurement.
{"formula": "K4Ge(P2S6)2", "space_group": "C2/c", "property": "formation and cohesive energy", "units": {"formation energy": "eV per atom", "cohesive energy": "eV per atom"}, "notes": ["The measured volume is a single paper's, mostly at room temperature, and other papers' can differ from it by 1 or 2%.", "These energies are for 0 K, without zero-point motion, and without spin–orbit coupling unless their method names it.", "The starting structure is a measured one from the Crystallography Open Database, with 42 atoms in the primitive cell.", "A method without structure_from relaxed the crystal itself. Its time sums all of its runs on this crystal, with any search of magnetic orders. A method with structure_from starts from that ground state, whose runs its time leaves out, and so does one with relaxed_again_from, which then relaxes the crystal by its own method. Runs on elements and free atoms, which many crystals share, are mostly left out too. Machines differ, so like runs' times can differ severalfold. K-points are counted before symmetry."], "caution": "Some of these results are doubtful; see the notes after them.", "calculated": {"the local density approximation": [{"method": "LDA", "program": "our DFT code", "notes": ["Its PAW files were made for PBE, and in tests two programs' LDA formation energies typically differed by 0.01 eV per atom, and by 0.02 in oxides."], "values": {"formation energy": -0.694}, "volume_above_measured_percent": -10.1, "vCPU_hours": 0.58, "longest_run": "Our DFT code, LDA single point (42 atoms, 12 k-points, spin-polarised): 29 s on 16 vCPUs (AMD EPYC)"}], "GGAs": [{"method": "BLYP", "program": "our DFT code", "caution": "Some of these results are doubtful; see the notes after them.", "values": {"formation energy": -0.685}, "volume_above_measured_percent": 32.6, "vCPU_hours": 0.91, "longest_run": "Our DFT code, BLYP relaxation (42 atoms, 12 k-points, 13 steps): 1.8 min on 16 vCPUs (Intel Xeon)"}, {"method": "PBE", "program": "VASP 6.6.1", "values": {"formation energy": -0.675}, "volume_above_measured_percent": 11.1}, {"method": "PBE", "program": "our DFT code", "values": {"formation energy": -0.677}, "volume_above_measured_percent": 11.1, "vCPU_hours": 0.56, "longest_run": "Our DFT code, PBE single point with band energies (42 atoms, 9 k-points, bands at 17 k-points): 36 s on 16 vCPUs (Intel Xeon)"}, {"method": "PBEsol", "program": "our DFT code", "values": {"formation energy": -0.678}, "volume_above_measured_percent": -1.0, "vCPU_hours": 0.95, "longest_run": "Our DFT code, PBEsol relaxation (42 atoms, 12 k-points, 8 steps): 70 s on 16 vCPUs (Intel Xeon)"}, {"method": "PBEsol", "program": "VASP 6.6.1", "values": {"formation energy": -0.677}, "volume_above_measured_percent": -1.1}, {"method": "revPBE", "program": "our DFT code", "caution": "Some of these results are doubtful; see the notes after them.", "values": {"formation energy": -0.656}, "volume_above_measured_percent": 33.0, "vCPU_hours": 0.82, "longest_run": "Our DFT code, revPBE single point with band energies (42 atoms, 9 k-points, bands at 37 k-points): 49 s on 16 vCPUs (AMD EPYC)"}, {"method": "RPBE", "program": "our DFT code", "caution": "Some of these results are doubtful; see the notes after them.", "values": {"formation energy": -0.657}, "volume_above_measured_percent": 33.1, "vCPU_hours": 0.86, "longest_run": "Our DFT code, RPBE relaxation (42 atoms, 12 k-points, 13 steps): 54 s on 16 vCPUs (AMD EPYC)"}], "GGAs with dispersion forces": [{"method": "BEEF-vdW", "program": "VASP 6.6.1", "values": {"formation energy": -0.709}, "volume_above_measured_percent": 9.6}, {"method": "optB86b-vdW", "program": "VASP 6.6.1", "values": {"formation energy": -0.709}, "volume_above_measured_percent": -2.7}, {"method": "optB88-vdW", "program": "VASP 6.6.1", "values": {"formation energy": -0.724}, "volume_above_measured_percent": -1.6}, {"method": "PBE+D3", "program": "our DFT code", "values": {"formation energy": -0.708}, "volume_above_measured_percent": -3.7, "vCPU_hours": 0.6, "longest_run": "Our DFT code, PBE+D3 single point with band energies (42 atoms, 12 k-points, bands at 39 k-points): 35 s on 16 vCPUs (Intel Xeon)"}, {"method": "rev-vdW-DF2", "program": "VASP 6.6.1", "values": {"formation energy": -0.698}, "volume_above_measured_percent": -2.1}, {"method": "revPBE+D3", "program": "our DFT code", "values": {"formation energy": -0.723}, "volume_above_measured_percent": -5.7, "vCPU_hours": 0.75, "longest_run": "Our DFT code, revPBE+D3 single point (42 atoms, 48 k-points): 43 s on 16 vCPUs (Intel Xeon)"}, {"method": "rVV10", "program": "VASP 6.6.1", "values": {"formation energy": -0.695}, "volume_above_measured_percent": -1.9}, {"method": "vdW-DF-cx", "program": "VASP 6.6.1", "values": {"formation energy": -0.7}, "volume_above_measured_percent": -2.3}, {"method": "vdW-DF2", "program": "VASP 6.6.1", "values": {"formation energy": -0.72}, "volume_above_measured_percent": 7.0}, {"method": "vdW-DF3-opt2", "program": "VASP 6.6.1", "values": {"formation energy": -0.697}, "volume_above_measured_percent": -3.9}], "meta-GGAs": [{"method": "LAK", "program": "VASP 6.6.1", "values": {"formation energy": -0.809}, "volume_above_measured_percent": 1.7}, {"method": "MS2", "program": "VASP 6.6.1", "values": {"formation energy": -0.749}, "volume_above_measured_percent": 4.9}, {"method": "revTPSS", "program": "VASP 6.6.1", "notes": ["In our tests this functional took one or more elements, which it isn't run on, to energies that seem too low by over 0.1 eV per atom. A compound could do the same."], "values": {"formation energy": -0.706}, "volume_above_measured_percent": 7.7}, {"method": "r²SCAN", "program": "our DFT code", "values": {"formation energy": -0.793, "cohesive energy": 3.47}, "volume_above_measured_percent": 3.3, "vCPU_hours": 0.48, "longest_run": "Our DFT code, r²SCAN single point with band energies (42 atoms, 12 k-points, bands at 37 k-points): 33 s on 16 vCPUs (AMD EPYC)"}, {"method": "r²SCAN", "program": "VASP 6.6.1", "values": {"formation energy": -0.792, "cohesive energy": 3.46}, "volume_above_measured_percent": 3.2}, {"method": "r²SCAN", "program": "ABINIT 10.8.3", "values": {"formation energy": -0.786}, "volume_above_measured_percent": 3.6}, {"method": "r²SCAN+D3", "program": "our DFT code", "values": {"formation energy": -0.803}, "volume_above_measured_percent": -2.5, "vCPU_hours": 0.6, "longest_run": "Our DFT code, r²SCAN+D3 relaxation (42 atoms, 12 k-points, 8 steps): 42 s on 16 vCPUs (AMD EPYC)"}, {"method": "r²SCAN+D4", "program": "our DFT code", "values": {"formation energy": -0.786}, "volume_above_measured_percent": -0.7, "vCPU_hours": 0.63, "longest_run": "Our DFT code, r²SCAN+D4 single point with band energies (42 atoms, 12 k-points, bands at 40 k-points): 42 s on 16 vCPUs (AMD EPYC)"}, {"method": "r²SCAN+rVV10", "program": "our DFT code", "values": {"formation energy": -0.794, "cohesive energy": 3.6}, "volume_above_measured_percent": -2.3, "vCPU_hours": 0.91, "longest_run": "Our DFT code, r²SCAN+rVV10 single point (42 atoms, 12 k-points, spin-polarised): 65 s on 16 vCPUs (Intel Xeon)"}, {"method": "r²SCAN-L", "program": "VASP 6.6.1", "notes": ["In our tests this functional took one or more elements, which it isn't run on, to energies that seem too low by over 0.1 eV per atom. A compound could do the same."], "values": {"formation energy": -0.749}, "volume_above_measured_percent": 1.5}, {"method": "SCAN", "program": "VASP 6.6.1", "values": {"formation energy": -0.797}, "volume_above_measured_percent": 1.4}], "hybrid functionals": [{"method": "B3LYP", "program": "our DFT code", "caution": "Some of these results are doubtful; see the notes after them.", "values": {"formation energy": -0.756}, "volume_above_measured_percent": 24.9, "vCPU_hours": 7.0, "longest_run": "Our DFT code, B3LYP relaxation (42 atoms, 9 k-points, 13 steps): 5.3 min on 32 vCPUs (Intel Xeon)"}, {"method": "HSE06", "program": "our DFT code", "values": {"formation energy": -0.742}, "volume_above_measured_percent": 9.4, "vCPU_hours": 2.7, "longest_run": "Our DFT code, HSE06 relaxation (42 atoms, 9 k-points, 9 steps): 2.4 min on 32 vCPUs (Intel Xeon)"}, {"method": "HSE06+D3", "program": "our DFT code", "values": {"formation energy": -0.783}, "volume_above_measured_percent": -6.5, "vCPU_hours": 3.2, "longest_run": "Our DFT code, HSE06+D3 relaxation (42 atoms, 9 k-points, 8 steps): 2.6 min on 32 vCPUs (AMD EPYC)"}, {"method": "HSEsol", "program": "our DFT code", "values": {"formation energy": -0.748}, "volume_above_measured_percent": 0.7, "vCPU_hours": 11, "longest_run": "Our DFT code, HSEsol single point with band energies (42 atoms, 9 k-points, bands at 2 k-points): 10 min on 32 vCPUs (AMD EPYC)"}, {"method": "PBE0", "program": "our DFT code", "values": {"formation energy": -0.749}, "volume_above_measured_percent": 9.2, "vCPU_hours": 4.4, "longest_run": "Our DFT code, PBE0 relaxation (42 atoms, 9 k-points, 9 steps): 4.7 min on 32 vCPUs (AMD EPYC)"}, {"method": "r²SCAN0", "program": "our DFT code", "values": {"formation energy": -0.822}, "volume_above_measured_percent": 3.4, "vCPU_hours": 2.2, "longest_run": "Our DFT code, r²SCAN0 relaxation (42 atoms, 9 k-points, 10 steps): 1.7 min on 32 vCPUs (AMD EPYC)"}, {"method": "r²SCANh", "program": "our DFT code", "values": {"formation energy": -0.806}, "volume_above_measured_percent": 3.4, "vCPU_hours": 2.3, "longest_run": "Our DFT code, r²SCANh relaxation (42 atoms, 9 k-points, 9 steps): 1.7 min on 32 vCPUs (AMD EPYC)"}]}, "without_a_value": [{"methods": ["AM05 in VASP"], "why": "It ran, and gave no value of this that we count. Its report says: Elemental S couldn't be calculated in AM05, so there is no formation energy."}, {"methods": ["OFR2 in VASP"], "why": "Our set-up doesn't run it."}], "notes_on_the_results": {"notes_on_several_methods": [{"methods": "all", "note": "Its formation energy is from bcc K (space group Im-3m), Ge (space group Fd-3m), black P (space group Cmce; measured enthalpies usually start from red P or else from white P, which lies higher) and orthorhombic S₈ (space group Fddd)."}, {"methods": ["BLYP", "revPBE", "RPBE", "B3LYP"], "note": "Its relaxation moved far from the starting structure, so its bonding may differ from the real crystal's."}]}}